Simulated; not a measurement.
{"title": "On bare hexagonal La₂O₃(0001), one La atom takes 3 Cl and then 2 py", "sort": "ligand addition", "process": "A model of a step in thermal atomic layer etching. Materials and reagents are varied systematically, so this pair needn't be a known or workable etch.", "surface": "bare hexagonal La₂O₃(0001). The reacting atom is one of the top La atoms, chosen for its low coordination. It starts with 6 O as neighbours.", "notation": "Each energy is that of its equation's right side less the left, so it's negative where energy is released. What isn't in square brackets is a gas. py is pyridine.", "series": [{"series": "On oxides, a metal atom takes 3 Cl and then 2 py", "what_changes": "the surface", "here": "bare hexagonal La₂O₃(0001)"}, {"series": "On bare hexagonal La₂O₃(0001), one La atom takes 3 Cl and then 2 of a neutral base", "what_changes": "the ligand", "here": "py"}, {"series": "On bare hexagonal La₂O₃(0001), one La atom takes 3 Cl and then one py after another", "what_changes": "their number", "here": 2}], "method": {"slab": "The slab was cut from the bulk crystal, with 2 layers of five planes, of which the lowest is held. Its back is bare and relaxed. For this record DFT relaxed all but the 45 held atoms of the slab's 90 (La₃₆O₅₄), in a periodic cell of 11.79 by 11.79 Å at 120° (1.20 nm²) that is 30 Å high.", "dft": "Plane-wave PAW DFT in our DFT code, with a cutoff of 570 eV (around which the plane waves fade out), a 2×2 mesh of k-points shifted from Γ by 0.5 and 0.5 of a step, Gaussian smearing of 0.02 eV and a dipole correction. Each gas is one molecule in a box, at the same cutoff. Structures were converged on r²SCAN+rVV10's own forces, to 0.03 eV/Å unless a doubt says otherwise, by our optimiser, in which a learned potential only chooses the next point. Each energy is then a single point with a search for lower electronic states, magnetic ones included. The values in HSE06-D3(BJ), rev-vdW-DF2, RPBE and ωB97M-V are such single points on r²SCAN+rVV10's structures, and not those methods' own minima or saddles. RPBE has no dispersion term, so can put a state that dispersion binds, as it does a large adsorbed molecule, far too high.", "search": "Each changed surface was searched with the potential PET-MAD-S 1.6, learned from r²SCAN without spin, with D3(BJ) added, in 480 to 816 relaxations from random starts, short hot dynamics, ligands placed anew, hops of anions and hops of protons. Only forms in which every ligand is whole and bonded to the reacting atom, and no other metal atom has moved by over 1.6 Å, were counted. Those counts include a deeper search, from new starts and with more moves of anions, for the surface with 3 Cl and 1 py on its La atom and 3 H on its O atoms, the surface with 3 Cl and 2 py on its La atom and 3 H on its O atoms and the surface without its La atom and with 3 H in its place. Some of its starts had the Cl and OH where other ligands' searches had put them. The vacancy was also searched without the limit on moves, which gained 0.1 eV at most. More starts were then made from these states' forms and their relatives' (with other ligands, or more or fewer, on this slab or a like one), and most were first relaxed and ranked with a second learned potential. Such a start led DFT to the given form of [the surface with 3 Cl and 1 py on its La atom and 3 H on its O atoms] and [the surface with 3 Cl and 2 py on its La atom and 3 H on its O atoms]. This record's counts and times leave out that ranking, and the starts that weren't kept. Molecules' shapes and spins were searched with the learned potential OrbMol-v2. DFT relaxed the lowest one or few of each, and its own lowest is given. A lower form may exist.", "crystal": "The bulk crystal is La₂O₃ in the space group P-3m1, relaxed in r²SCAN+rVV10, with a 6×6×3 mesh of k-points."}, "known_errors": ["This sort of step hasn't been checked against measurements on surfaces.", "A search with twice the effort and another seed led DFT to a form of one of the changed surfaces over 0.1 eV lower in 11 of 46 repeated cases (by up to 1.33 eV). Those repeats were made without any deeper search. On halides, slabs with 1.5 to 2.1 times the atoms changed 12 cases' energies by 0.076 eV on average (2.1% of their mean size), and by at most 0.22. VASP, on the same structures and where it found the same total moments, changed 26 cases' energies by 0.035 eV on average (1.3% of their mean size), and by at most 0.18. A finer k-mesh changed 24 cases' energies by 0.007 eV on average (0.2% of their mean size), and by at most 0.08.", "With two or more ligands on the atom, one search alone can miss a far lower form. ", "Molecules and crystals passed our check of the changes between like cases, against measured or tabulated enthalpies, which include the vibrations that these energies lack. r²SCAN+rVV10's mean errors, with their shares of the enthalpies' mean size, were 0.17 eV (5%) for 19 sublimations of halides, 0.10 eV (9%) for 13 gaseous dimers and adducts, 0.31 eV (33%) for 9 gas reactions that each exchange two to four F for Cl (half of it from InF₃ alone) and 0.33 eV (35%) for 4 reactions that form gaseous acetylacetonates. In the first two groups its values mostly lie above the enthalpies. On r²SCAN+rVV10's structures the four shares were 4, 8, 50 and 52% in HSE06-D3(BJ); 11, 10, 39 and 46% in rev-vdW-DF2; 43, 42, 41 and 53% in RPBE; 4, 5, 35 and 24% in ωB97M-V.", "Energies are electronic ones, extrapolated to no smearing, with no zero-point, thermal or entropy terms and no spin–orbit coupling. They hold for this slab and coverage, and the slab's size wasn't varied for this case.", "These are differences between minima. No barrier was calculated, nor any decomposition of the ligands, and each gas is the one written molecule, though some would condense or form larger ones."], "values": [{"quantity": "energy to take up the last ligand", "definition": "[the surface with 3 Cl and 1 py on its La atom and 3 H on its O atoms] + pyridine → [the surface with 3 Cl and 2 py on its La atom and 3 H on its O atoms]", "eV": {"r²SCAN+rVV10": -0.73, "HSE06-D3(BJ)": -0.76, "rev-vdW-DF2": -0.56, "RPBE": 0.51, "ωB97M-V": -0.8}, "agreement": "The 4 methods with dispersion agree on the sign, and span 0.24 eV, or 33% of r²SCAN+rVV10's value. RPBE, without dispersion, has the opposite sign to r²SCAN+rVV10."}, {"quantity": "energy for the atom to leave with its ligands", "definition": "[the surface with 3 Cl and 2 py on its La atom and 3 H on its O atoms] → [the surface without its La atom and with 3 H in its place] + LaCl₃(py)₂", "eV": {"r²SCAN+rVV10": 4.36, "HSE06-D3(BJ)": 4.78, "rev-vdW-DF2": 3.59, "RPBE": 0.35, "ωB97M-V": 4.46}, "agreement": "The 4 methods with dispersion agree on the sign, and span 1.19 eV, or 27% of r²SCAN+rVV10's value. RPBE, without dispersion, has the same sign as r²SCAN+rVV10."}, {"quantity": "energy of the whole removal from this site", "definition": "[the starting surface] + 3 HCl + 2 pyridine → [the surface without its La atom and with 3 H in its place] + LaCl₃(py)₂", "eV": {"r²SCAN+rVV10": -3.47, "HSE06-D3(BJ)": -3.48, "rev-vdW-DF2": -3.22, "RPBE": -3.41, "ωB97M-V": -3.47}, "agreement": "The 4 methods with dispersion agree on the sign, and span 0.26 eV, or 7% of r²SCAN+rVV10's value. RPBE, without dispersion, has the same sign as r²SCAN+rVV10."}, {"quantity": "energy of the whole removal from the bulk crystal", "definition": "[one La atom's share of the bulk crystal] + 3 HCl + 2 pyridine → LaCl₃(py)₂ + 1.5 H₂O", "eV": {"r²SCAN+rVV10": -1.95, "HSE06-D3(BJ)": -1.91, "rev-vdW-DF2": -1.83, "RPBE": -2.31, "ωB97M-V": -1.9}, "agreement": "The 4 methods with dispersion agree on the sign, and span 0.12 eV, or 6% of r²SCAN+rVV10's value. RPBE, without dispersion, has the same sign as r²SCAN+rVV10."}], "notes": ["In the search for the surface with 3 Cl and 1 py on its La atom and 3 H on its O atoms, the learned potential met a form 0.53 eV below the given one, in which a ligand was no longer bonded to the reacting atom, and which DFT didn't calculate. That form was passed over, so the state may be metastable.", "With 3 Cl and 1 py, a ligand is mainly bonded to a neighbouring La atom.", "In the search for the surface with 3 Cl and 2 py on its La atom and 3 H on its O atoms, the learned potential met a form 0.41 eV below the given one, in which a ligand was no longer bonded to the reacting atom, and which DFT didn't calculate. That form was passed over, so the state may be metastable."], "states": {"about": "All of these are r²SCAN+rVV10's, unless a key names another method. An atom's number is its place in the cell, and a bonded neighbour is any atom within about 1.3 times the sum of the covalent radii. A slab's gap and edges are those of the whole thin slab at its k-points, surface states and underside included, so they aren't the material's own. Those points omit Γ, so they can overstate even the slab's gap, and serve only to compare states. Where a molecule has no bound empty level, its LUMO is a state of its box. The dipole is the whole cell's, and is positive where its positive end is on top. Numbers differ from state to state. Positions are those of the reacting atom, its ligands and their bonded neighbours, or of the atoms around a vacancy, with the vacuum along +z.", "each": [{"state": "the starting surface", "formula": "La₃₆O₅₄", "bonded_neighbours_Å": {"La78": "O87 2.35, O90 2.35, O86 2.35, O69 2.72, O70 2.72, O72 2.72"}, "bonds_that_tie_it_to_the_surface_Å": {"La78": [2.35, 2.35, 2.35, 2.72, 2.72, 2.72]}, "bader_charges_e": {"La78": 2.09}, "gap_eV": {"r²SCAN+rVV10": 4.45, "HSE06-D3(BJ)": 5.39}, "band_edges_from_the_vacuum_eV": {"r²SCAN+rVV10": {"highest_filled": -5.74, "lowest_empty": -1.29}, "HSE06-D3(BJ)": {"highest_filled": -6.37, "lowest_empty": -0.98}}, "dipole_e_Å": 0.01, "positions_Å": "O69 0.00 6.80 14.16; O70 1.96 10.20 14.16; O72 3.92 6.80 14.16; La78 1.96 7.94 15.67; O86 1.96 5.67 16.27; O87 0.00 9.07 16.27; O90 3.92 9.07 16.27"}, {"state": "the surface with 3 Cl and 1 py on its La atom and 3 H on its O atoms", "formula": "La₃₆C₅H₈NO₅₄Cl₃", "other_starts_relaxed_by_dft_lie_higher_by_eV": [0.19, 0.19], "bonded_neighbours_Å": {"La78": "O87 2.32, O90 2.36, O86 2.37, N97 2.74, Cl95 3.00, Cl94 3.00, Cl96 3.41", "H91": "O72 1.00, La81 2.66, La63 2.66", "H92": "O70 1.00, La63 2.65", "H93": "O89 0.97"}, "bonds_that_tie_it_to_the_surface_Å": {"La78": [2.32, 2.36, 2.37]}, "ligands'_bonds_to_metal_atoms_Å": ["Cl: Cl94–La77 2.93, Cl94–La78 3.00", "Cl: Cl95–La74 2.95, Cl95–La75 3.07, Cl95–La78 3.00", "Cl: Cl96–La78 3.41, Cl96–La79 2.99, Cl96–La81 2.99", "py: N97–La78 2.74"], "rise_from_its_starting_place_Å": 1.18, "bader_charges_e": {"La78": 2.13, "Cl94": -0.77, "Cl95": -0.77, "Cl96": -0.79, "N97": -1.32, "sum over the ligands": -2.3}, "gap_eV": {"r²SCAN+rVV10": 3.68, "HSE06-D3(BJ)": 4.69}, "dipole_e_Å": 0.0}, {"state": "the surface with 3 Cl and 2 py on its La atom and 3 H on its O atoms", "formula": "La₃₆C₁₀H₁₃N₂O₅₄Cl₃", "other_starts_relaxed_by_dft_lie_higher_by_eV": [0.7, 0.79, 0.87, 1.22], "bonded_neighbours_Å": {"La78": "O90 2.32, O86 2.39, O87 2.41, N97 2.77, N108 3.12, Cl94 3.12, Cl96 3.14, Cl95 3.16", "H91": "O69 0.99", "H92": "O70 1.00, La60 2.63", "H93": "O72 0.99"}, "bonds_that_tie_it_to_the_surface_Å": {"La78": [2.32, 2.39, 2.41]}, "ligands'_bonds_to_metal_atoms_Å": ["Cl: Cl94–La76 3.05, Cl94–La78 3.12, Cl94–La79 2.99", "Cl: Cl95–La77 3.05, Cl95–La78 3.16, Cl95–La81 3.06", "Cl: Cl96–La75 2.88, Cl96–La78 3.14", "py: N97–La78 2.77", "py: N108–La74 3.07, N108–La78 3.12"], "rise_from_its_starting_place_Å": 1.44, "bader_charges_e": {"La78": 2.14, "Cl94": -0.78, "Cl95": -0.79, "Cl96": -0.78, "N97": -1.31, "N108": -1.31, "sum over the ligands": -2.33}, "gap_eV": {"r²SCAN+rVV10": 3.03, "HSE06-D3(BJ)": 4.08}, "band_edges_from_the_vacuum_eV": {"r²SCAN+rVV10": {"highest_filled": -5.02, "lowest_empty": -1.99}, "HSE06-D3(BJ)": {"highest_filled": -5.67, "lowest_empty": -1.59}}, "dipole_e_Å": 0.3, "positions_Å": "La60 0.00 9.08 12.69; O69 -0.14 6.67 14.03; O70 2.10 10.24 13.98; O72 3.95 6.89 14.00; La74 0.06 4.51 15.73; La75 -1.99 8.02 15.76; La76 -0.07 11.39 15.78; La77 3.98 4.42 15.71; La78 1.94 7.94 17.11; La79 3.94 11.30 15.79; La81 5.84 7.96 15.76; O86 2.06 5.96 15.76; O87 0.45 8.87 15.46; O90 3.81 8.99 16.23; H91 0.36 7.26 14.64; H92 1.68 9.61 14.64; H93 3.27 6.84 14.71; Cl94 1.96 10.93 18.01; Cl95 4.52 6.35 18.01; Cl96 -0.85 8.74 18.30; N97 2.33 8.18 19.85; C98 1.41 7.95 20.79; C99 1.65 8.18 22.14; C100 2.88 8.68 22.52; C101 3.83 8.94 21.54; C102 3.51 8.68 20.22; H103 0.46 7.58 20.44; H104 0.87 7.97 22.86; H105 3.10 8.87 23.57; H106 4.81 9.33 21.79; H107 4.22 8.86 19.43; N108 0.77 5.44 18.57; C109 1.66 4.46 18.81; C110 1.34 3.28 19.46; C111 0.03 3.10 19.89; C112 -0.89 4.11 19.67; C113 -0.48 5.26 19.02; H114 2.68 4.66 18.49; H115 2.10 2.53 19.61; H116 -0.27 2.18 20.38; H117 -1.92 4.01 19.99; H118 -1.17 6.08 18.81"}, {"state": "pyridine", "formula": "C₅H₅N", "bader_charges_e": {"N1": -1.24}}, {"state": "the surface without its La atom and with 3 H in its place", "formula": "La₃₅H₃O₅₄", "other_starts_relaxed_by_dft_lie_higher_by_eV": [0.25, 0.39, 0.44], "bonded_neighbours_Å": {"H90": "O85 0.96", "H91": "O86 0.96", "H92": "O89 0.96", "O85": "H90 0.96, La77 2.44, La74 2.44", "O86": "H91 0.96, La76 2.44, La75 2.45", "O89": "H92 0.96, La78 2.44, La80 2.45", "O70": "La61 2.47, La78 2.58, La76 2.59, La63 2.83, La60 2.84", "O72": "La62 2.45, La80 2.49, La77 2.66, La63 2.74, La59 2.90", "O69": "La56 2.45, La75 2.50, La74 2.65, La60 2.75, La59 2.90"}, "gap_eV": {"r²SCAN+rVV10": 4.36, "HSE06-D3(BJ)": 5.16}, "dipole_e_Å": 0.13, "positions_Å": "O69 -0.36 6.74 14.15; O70 1.97 10.51 14.17; O72 4.28 6.75 14.15; O85 1.96 5.69 15.98; O86 -0.29 9.24 16.77; O89 4.24 9.26 16.80; H90 1.97 6.66 15.94; H91 0.30 8.89 17.44; H92 3.72 8.95 17.55"}, {"state": "LaCl₃(py)₂", "formula": "LaC₁₀H₁₀N₂Cl₃", "bonded_neighbours_Å": {"La1": "Cl2 2.62, Cl4 2.67, Cl3 2.67, N5 2.66, N16 2.66"}, "bader_charges_e": {"La1": 2.1, "Cl2": -0.73, "Cl3": -0.74, "Cl4": -0.74, "N5": -1.34, "N16": -1.34}, "homo_lumo_gap_eV": {"r²SCAN+rVV10": 4.12, "HSE06-D3(BJ)": 5.1}, "positions_Å": "La1 11.32 11.20 9.18; Cl2 10.40 12.24 6.95; Cl3 10.12 8.96 9.98; Cl4 13.32 12.53 10.33; N5 9.72 12.47 10.88; C6 8.51 11.97 11.19; C7 7.60 12.65 11.97; C8 7.94 13.90 12.46; C9 9.19 14.42 12.15; C10 10.05 13.68 11.36; H11 8.29 10.98 10.79; H12 6.64 12.20 12.20; H13 7.25 14.46 13.08; H14 9.50 15.39 12.51; H15 11.03 14.04 11.09; N16 13.19 9.63 8.12; C17 12.89 8.39 7.72; C18 13.80 7.58 7.05; C19 15.07 8.08 6.80; C20 15.39 9.37 7.22; C21 14.42 10.11 7.87; H22 11.89 8.04 7.95; H23 13.52 6.58 6.75; H24 15.81 7.48 6.28; H25 16.36 9.79 7.04; H26 14.62 11.11 8.23"}, {"state": "HCl", "formula": "HCl", "bonded_neighbours_Å": {"H1": "Cl2 1.28"}, "bader_charges_e": {"H1": 0.29, "Cl2": -0.29}}, {"state": "H₂O", "formula": "H₂O", "bonded_neighbours_Å": {"H1": "O2 0.96"}, "bader_charges_e": {"H1": 0.57, "O2": -1.14}}]}, "run_times": ["r²SCAN+rVV10 relaxation in our DFT code, with the learned potential PET-MAD choosing the steps, 22 runs (90 to 118 atoms): 78 to 830 s each on 16 vCPUs (AMD EPYC, AMD EPYC 9755, Intel Xeon, Intel Xeon 6975P-C, Intel Xeon Platinum 8375C).", "r²SCAN+rVV10 single point in our DFT code, with a search for lower electronic states, 22 runs (90 to 118 atoms): 153 to 1,061 s each on 16 vCPUs (AMD EPYC, AMD EPYC 9755, Intel Xeon).", "search for low forms with the learned potential PET-MAD and D3(BJ), 23 runs (90 to 118 atoms): 793 to 4,721 s each on 16 vCPUs (AMD EPYC, Intel Xeon).", "search for low forms with the learned potential PET-MAD and D3(BJ) (90 atoms): 1,950 s on 32 vCPUs (AMD EPYC).", "rev-vdW-DF2 single point in our DFT code, with a search for lower electronic states, 5 runs (90 to 118 atoms): 117 to 454 s each on 16 vCPUs (AMD EPYC, AMD EPYC 9755).", "RPBE single point in our DFT code, with a search for lower electronic states, 5 runs (90 to 118 atoms): 108 to 364 s each on 16 vCPUs (AMD EPYC, AMD EPYC 9755).", "HSE06-D3(BJ) single point in our DFT code, with a search for lower electronic states, 3 runs (90 to 92 atoms): 26 to 36 s each on one H200.", "ωB97M-V single point in our DFT code, with a search for lower electronic states, 2 runs (90 to 92 atoms): 84 to 90 s each on one H200.", "HSE06-D3(BJ) single point in our DFT code, with a search for lower electronic states, 2 runs (107 to 118 atoms): 33 s each on one H100.", "ωB97M-V single point in our DFT code, with a search for lower electronic states, 3 runs (92 to 118 atoms): 91 to 112 s each on one H100.", "search for a molecule's low forms with the learned potential OrbMol-v2, 4 runs (2 to 26 atoms): 8 to 94 s each on 8 vCPUs (AMD EPYC, Intel Xeon).", "r²SCAN+rVV10 relaxation of a molecule in our DFT code, with the learned potential OrbMol-v2 choosing the steps, 4 runs (2 to 26 atoms): 13 to 406 s each on 16 vCPUs (AMD EPYC, Intel Xeon).", "r²SCAN+rVV10 single point of a molecule in our DFT code, with a search for lower electronic states, 3 runs (2 to 11 atoms): 32 to 74 s each on 8 vCPUs (AMD EPYC).", "rev-vdW-DF2 single point of a molecule in our DFT code, with a search for lower electronic states, 3 runs (2 to 11 atoms): 18 to 30 s each on 8 vCPUs (AMD EPYC).", "RPBE single point of a molecule in our DFT code, with a search for lower electronic states, 3 runs (2 to 11 atoms): 9 to 16 s each on 8 vCPUs (AMD EPYC).", "HSE06-D3(BJ) single point of a molecule in our DFT code, with a search for lower electronic states, 3 runs (2 to 11 atoms): 17 to 37 s each on 8 vCPUs (AMD EPYC).", "ωB97M-V single point of a molecule in our DFT code, with a search for lower electronic states, 3 runs (2 to 11 atoms): 60 to 92 s each on 8 vCPUs (AMD EPYC).", "a run of our DFT code that needed more memory (92 atoms): 259 s on 16 vCPUs (AMD EPYC).", "r²SCAN+rVV10 single point of a molecule in our DFT code, with a search for lower electronic states (26 atoms): 171 s on 16 vCPUs (Intel Xeon).", "rev-vdW-DF2 single point of a molecule in our DFT code, with a search for lower electronic states (26 atoms): 58 s on 16 vCPUs (AMD EPYC).", "RPBE single point of a molecule in our DFT code, with a search for lower electronic states (26 atoms): 109 s on 16 vCPUs (Intel Xeon).", "HSE06-D3(BJ) single point of a molecule in our DFT code, with a search for lower electronic states (26 atoms): 14 s on one H100.", "ωB97M-V single point of a molecule in our DFT code, with a search for lower electronic states (26 atoms): 83 s on one H100.", "r²SCAN+rVV10 single point of the bulk crystal in our DFT code, with a search for lower electronic states (5 atoms): 5 s on 16 vCPUs (AMD EPYC).", "rev-vdW-DF2 single point of the bulk crystal in our DFT code, with a search for lower electronic states (5 atoms): 4 s on 16 vCPUs (AMD EPYC).", "RPBE single point of the bulk crystal in our DFT code, with a search for lower electronic states (5 atoms): 5 s on 16 vCPUs (AMD EPYC).", "HSE06-D3(BJ) single point of the bulk crystal in our DFT code, with a search for lower electronic states (5 atoms): 13 s on one H200.", "ωB97M-V single point of the bulk crystal in our DFT code, with a search for lower electronic states (5 atoms): 15 s on one H200."]}